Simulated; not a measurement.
{"formula": "CaNb3O6", "space_group": "Immm", "property": "thermal expansion", "method": {"name": "the quasi-harmonic approximation to first order (Grüneisen's relation), by finite displacements in r²SCAN", "program": "The DFT code for the forces and stresses, with our own scripts for the phonons and their sums", "known_error": "In our test of r²SCAN on 31 insulators without moments, mostly simple and all bonded in three dimensions, the mean coefficient near 300 K was typically 9% from the measured one, and nine in ten were within 20%, while the seven whose axes were compared, all uniaxial, were typically 1 × 10⁻⁶/K off along an axis and 4 at worst, which a crystal that expands more may exceed."}, "notes": ["The phonons are frozen waves at 2 special wavevectors, in supercells of up to 80 atoms, with the crystal pulled and pushed by up to 0.8%.", "The modes and the stiffness are kept as at 0 K, so above 300 K a real crystal's coefficient usually rises further than these do.", "The full quasi-harmonic approximation, which lets the crystal soften as it swells and here, as a simplification, takes each frequency as a straight line in the strain, is no surer than the first order.", "The listed modes are at the volume of 0 K, and their Grüneisen parameters are for pressure from all sides. A single mode's is less sure than a group's, above all at a low frequency.", "Left out are defects, melting and other changes of phase, and any anharmonicity beyond the modes' shift with strain.", "The spins are held in their order of 0 K at every temperature, so the change of volume as that order is lost, as in Invar, is left out too, as is their heat capacity.", "Heat's excitation of an ion's low-lying d or f levels isn't calculated, so where such levels are unequally filled the axes can be far off.", "A mean coefficient is over the directions, and at one temperature unless a range is named. The bulk moduli are Reuss's bound. Those at 0 and 300 K are the static lattice's at those temperatures' volumes, so they have only the softening that comes from swelling. The modes are grouped by frequency, and their Grüneisen parameters are weighted by heat capacity. Those, the thermal pressures and any compliances are at the volume of 0 K with zero-point motion, and the mean coefficient is the thermal pressure over three times the modulus there.", "Wavevectors q are in the reciprocal axes of the conventional cell.", "The remaining notes are on the crystal's structure and ground state.", "r²SCAN can choose the wrong magnetic order, or give one to a crystal that really has none."], "caution": "The crystal's structure or ground state is in some doubt; see the notes after the results.", "structure": {"cell": {"a": 6.707, "b": 7.074, "c": 10.277}, "sites": [["Ca", "4e", 0.2474, 0, 0], ["Nb", "4f", 0.3071, 0.5, 0], ["Nb", "8l", 0, 0.2242, 0.2766], ["O", "4i", 0, 0, 0.158], ["O", "4j", 0.5, 0, 0.1594], ["O", "16o", 0.2288, 0.3025, 0.1342]], "relaxed_in": "r²SCAN", "starting_structure": "a calculated one from the Open Quantum Materials Database"}, "values": {"mean_linear_expansion_at_300_K_1e-6_per_K": 6.6, "expansion_by_axis_at_300_K_1e-6_per_K": {"a": 5.4, "b": 11.2, "c": 3.2}, "thermal_pressure_by_axis_at_300_K_MPa_per_K": {"a": 2.8, "b": 4.8, "c": 3.1}, "compliances_at_0_K_per_TPa": {"S11": 5.21, "S22": 3.52, "S33": 3.65, "S12": -1.07, "S13": -1.31, "S23": -0.92}, "mean_linear_expansion_by_temperature_1e-6_per_K": {"100 K": 2.3, "200 K": 5.1, "300 K": 6.6, "400 K": 7.3, "500 K": 7.7, "700 K": 8.0, "1000 K": 8.1, "1300 K": 8.1}, "mean_linear_expansion_from_300_to_1000_K_1e-6_per_K": 7.8, "fully_quasi_harmonic_expansion_at_300_K_1e-6_per_K": 6.8, "electrons_part_of_expansion_1e-6_per_K": -0.1, "mean_gruneisen_parameter_at_300_K": 1.28, "mean_frequency_by_third_of_the_modes_cm-1": {"lowest": 168, "middle": 327, "highest": 538}, "gruneisen_parameter_by_third_of_the_modes": {"lowest": 1.2, "middle": 1.3, "highest": 1.4}, "part_of_mean_expansion_by_third_of_the_modes_1e-6_per_K": {"lowest": 2.5, "middle": 2.3, "highest": 1.8}, "thermal_pressure_at_300_K_MPa_per_K": 3.4, "zero_point_swelling_percent_of_volume": 0.65, "volume_at_300_K_Å3_per_atom": 12.31, "density_at_300_K_g_per_cm3": 5.6, "static_bulk_modulus_GPa": 178, "bulk_modulus_at_0_K_GPa": 173, "bulk_modulus_at_300_K_GPa": 171, "heat_capacity_at_constant_pressure_at_300_K_J_per_K_mol_atoms": 19.8, "specific_heat_at_300_K_J_per_g_K": 0.478, "electrons_part_of_heat_capacity_J_per_K_mol_atoms": 0.1, "calculated_wavevectors": [{"at": "q = (1/4, 1/4, 1/2)", "percent_of_zone": 50.0, "modes_as_cm-1_and_gruneisen_parameter": [[85, 0.9], [91, 0.8], [121, 1.6], [125, 1.3], [136, 1.1], [140, 1.8], [149, 0.9], [152, 1.0], [157, 1.2], [160, 0.9], [166, 1.8], [179, 1.18], [189, 1.36], [190, 1.35], [209, 1.29], [211, 0.94], [226, 0.71], [234, 1.33], [244, 1.51], [245, 1.5], [247, 1.28], [261, 1.48], [267, 1.61], [274, 1.07], [278, 1.45], [283, 0.95], [288, 1.52], [297, 1.23], [314, 0.8], [318, 1.07], [322, 1.07], [325, 0.78], [346, 1.61], [360, 1.45], [362, 1.85], [371, 1.62], [375, 1.53], [391, 1.17], [407, 1.18], [428, 1.71], [440, 1.2], [445, 1.29], [455, 1.66], [469, 1.39], [481, 1.1], [485, 1.87], [496, 1.51], [506, 1.16], [510, 1.13], [529, 1.38], [541, 1.73], [548, 1.68], [554, 1.66], [563, 2.03], [589, 1.27], [613, 1.46], [621, 1.24], [633, 1.52], [638, 1.26], [650, 1.18]]}, {"at": "q = (1/4, 1/4, 0)", "percent_of_zone": 50.0, "modes_as_cm-1_and_gruneisen_parameter": [[65, 1.1], [66, 1.4], [109, 1.4], [128, 1.7], [137, 1.2], [138, 1.4], [148, 1.5], [150, 0.8], [159, 0.8], [161, 1.3], [163, 1.2], [168, 0.7], [179, 1.22], [192, 1.55], [195, 0.76], [213, 1.18], [229, 1.03], [233, 1.29], [240, 1.56], [245, 1.03], [256, 1.84], [259, 1.38], [270, 1.67], [275, 0.76], [276, 1.55], [285, 1.34], [290, 1.08], [298, 1.19], [316, 1.32], [317, 1.14], [329, 0.77], [334, 0.53], [351, 1.64], [356, 1.87], [357, 1.65], [363, 1.3], [382, 1.85], [399, 1.05], [422, 0.95], [431, 1.29], [443, 1.35], [449, 1.43], [463, 1.46], [473, 1.21], [481, 1.71], [485, 1.06], [491, 1.47], [497, 1.56], [505, 1.38], [526, 1.12], [528, 1.94], [547, 1.72], [562, 1.6], [577, 1.93], [593, 1.25], [619, 1.32], [619, 1.35], [622, 1.19], [628, 1.62], [652, 1.21]]}]}, "ground_state": {"method": "r²SCAN", "program": "dft", "energy_above_hull_meV_per_atom": 12, "magnetic_order": "antiferromagnetic"}, "notes_on_the_results": {"notes": ["As a check, a set that samples the zone more coarsely (one special wavevector, in a supercell of 40 atoms) gives a mean coefficient of 6.5 × 10⁻⁶/K and a mean Grüneisen parameter of 1.26, both at 300 K. Along an axis the two sets' coefficients differ by up to 0.8 × 10⁻⁶/K. Both sets were chosen by the learned potential PET-OMat, which gives 8.2 × 10⁻⁶/K for the mean coefficient at 300 K, on a structure that the potential relaxed and DFT didn't.", "In the coarser set of wavevectors, the Grüneisen parameters of the groups of modes differ by up to 0.06, and their mean frequencies by up to 3%.", "No mode at these wavevectors has a negative Grüneisen parameter.", "In DFT the crystal has no imaginary mode at the wavevectors that were calculated for these numbers, near the volume that zero-point motion gives it. The electrons are smeared by 0.25 eV, which can hide an instability that comes from states near the Fermi level. The crystal is stable throughout the zone in the learned potential PET-OMat, on a structure that the potential relaxed and DFT didn't.", "A separate calculation of its harmonic spectrum, by frozen waves, found no imaginary mode at its own wavevectors.", "The remaining notes are on the crystal's structure and ground state.", "In r²SCAN, a gap as narrow as this crystal's is often half the real one, or less."]}, "run_times": {"this_property": ["The learned potential PET-OMat, relaxation, and quasi-harmonic phonons in supercells (20-atom unit cell): 3.3 min on 4 vCPUs (Intel Xeon).", "r²SCAN single point, 426 runs (spin-polarised): from 31 s (40 atoms, 96 k-points) to 5.4 min (80 atoms, 30 k-points) on 16 vCPUs, summing to 16 h.", "Together these used 259 vCPU-hours."]}}